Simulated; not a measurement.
{"material": "amorphous SiO₂/largely crystalline HfO₂ with an oxide layer of 75% Na and 25% Ta", "family": "dipole layers between amorphous silica and largely crystalline hafnia", "design": {"dopant": "Na", "codopant": "Ta", "share": 25}, "added_cations_1e14_per_cm2": {"Na": 5.44, "Ta": 1.81}, "method": "Learned potentials made this structure. NEP89 quenched the two films, and PET-MAD relaxed them, and then, with every mass set to 25 u, melted the middle of the stack at 5000 K, held it at 3200 K for 4.5 ps, cooled it to 1400 K in 9 ps and then to 100 K, and relaxed it. r²SCAN at 500 eV (PAW, Γ point, dipole correction) then relaxed it for up to 12 steps, towards 0.12 eV/Å. Atoms tagged 0 stayed where the potentials put them, and those tagged 2 moved as one body. The undoped stacks' and crystalline oxides' values were calculated beforehand in the DFT code, with the same PAW files. A threshold shift is the vacuum step of a blank, which is the same stack with a layer of HfO₂, less this stack's.", "check_against_measurements": "This method missed its check: for six elements, differences between mean shifts were 0.32 V off, where 0.25 was allowed and predicting no change gives 0.44. That supports a large change's direction, and not its size. The other quantities are unchecked. No measured shift was compared for Na.", "limits": "There is no silicon channel, gate metal or fixed charge, and the layer was put at the interface by hand. The potentials have no explicit long-range electrostatics. PET-MAD's energies favour large dipoles more than r²SCAN's do, so it probably exaggerates differences between layers. The slab's free faces can set its gap. The melt's height is fixed by an assumed volume for each oxide, which the added thickness mostly repeats.", "note": "This is one small glass. Its step scatters from glass to glass by 0.6 to 1.2 V, depending on the layer, so only the mean of many is a prediction. A state's shares are as the DFT code divides it among the atoms, and another division would give other shares.", "zero_of_the_shifts": "The blank only adds HfO₂ to HfO₂, which should shift nothing, yet its vacuum step lies 0.26 ± 0.05 V from that of the stack with no layer, for an unknown cause. So the zero of these shifts is unsure by about that much, and those from the blank were mostly more negative than the measured ones.", "threshold_shift_of_all_cells_V": {"mean": -1.334, "standard_error": 0.088, "cells": 127, "mean_from_the_stack_with_no_layer": -1.066}, "r2SCAN": {"vacuum_step_hafnia_less_silica_eV": -0.838, "slab_gap_eV": 3.491, "highest_filled_state_shares": {"Si": 0.06, "O": 0.94, "Hf": 0.0, "Na": 0.01, "Ta": 0.0}, "lowest_empty_state_shares": {"Si": 0.0, "O": 0.39, "Hf": 0.61, "Na": 0.0, "Ta": 0.0}, "threshold_shift_V": -0.945, "largest_force_left_eV_per_angstrom": 0.096, "dopants": {"Na": {"effective_coordination_number": 4.34, "oxygen_bond_angstrom": 2.364, "share_of_its_oxygens_on_Si": 0.72, "share_of_its_oxygens_on_Hf": 0.34}, "Ta": {"effective_coordination_number": 4.79, "oxygen_bond_angstrom": 1.928, "share_of_its_oxygens_on_Si": 0.27, "share_of_its_oxygens_on_Hf": 0.73}}, "Si_O_Si_bridges": 44, "oxygens_on_one_Si": 9, "O_O_bonds": 0}, "structure_from_the_learned_potentials": {"cell_angstrom": [10.5, 10.5, 29.0], "elements": "Si Si Si O O Si O Si O O O O O Si O Si O Si O O O Si O O Si O O O O O Si Si Si O Si Si O Si O O O O Si O Si O O O O O Si Si O O O Si Si O O O Si O O Si O O O O O O O O O O Hf O Hf Hf Hf O O Hf O O O O O O Hf Hf O Hf Hf O O Hf Hf O O Hf Hf Hf O O O Hf O Hf O Hf Hf O O O O O Hf O O Hf O O O O O O O O O O Hf O O O O O Hf O O Hf O O O Hf Na Ta O O Na Ta O O Na Na O Na Na O O O", "tags": "0111111110000101010111011111001000110011111001111100000000010000100101112111222211211221122121221212212121112212111211221111212112112221212222211111111111111111", "positions_angstrom": [[6.223, 4.49, 6.819], [6.291, 4.513, 9.894], [8.344, 2.469, 11.005], [1.922, 1.885, 11.298], [8.22, 6.922, 12.364], [1.42, 5.617, 11.008], [0.977, 4.898, 9.632], [0.495, 8.605, 14.95], [1.366, 9.59, 13.921], [4.187, 0.811, 6.168], [7.568, 8.087, 6.27], [6.368, 3.982, 8.347], [7.666, 4.291, 6.071], [4.518, 6.964, 12.997], [9.73, 7.758, 7.751], [3.374, 1.599, 11.845], [4.166, 2.169, 8.362], [7.692, 1.802, 13.828], [9.373, 4.705, 8.005], [8.786, 2.097, 12.524], [3.342, 0.567, 13.107], [2.704, 9.598, 12.986], [4.89, 8.663, 6.623], [8.429, 0.919, 15.062], [9.753, 7.134, 12.465], [6.821, 6.01, 10.172], [5.788, 7.221, 14.066], [6.69, 9.135, 10.771], [3.679, 10.112, 8.462], [10.27, 10.38, 7.479], [7.258, 10.258, 9.715], [9.988, 9.17, 8.493], [6.169, 7.696, 7.079], [6.127, 0.39, 8.644], [6.254, 7.548, 10.356], [4.138, 4.355, 11.785], [9.416, 6.224, 5.722], [9.2, 7.764, 6.216], [9.603, 3.101, 10.172], [2.566, 4.783, 11.736], [9.963, 9.432, 15.862], [0.198, 5.788, 12.056], [1.255, 8.458, 10.636], [8.571, 9.499, 9.17], [10.389, 3.931, 9.018], [5.001, 7.411, 11.38], [7.874, 1.075, 10.38], [7.152, 3.554, 10.894], [2.012, 7.047, 10.532], [10.331, 8.281, 11.379], [9.216, 4.729, 6.375], [3.746, 9.859, 6.842], [6.428, 7.874, 8.702], [5.076, 3.48, 6.213], [2.205, 9.547, 6.301], [0.645, 10.102, 6.146], [0.906, 2.618, 6.476], [0.977, 9.071, 9.113], [0.717, 1.18, 5.674], [4.723, 4.371, 10.272], [3.995, 2.358, 6.742], [5.842, 6.102, 6.781], [2.51, 2.918, 6.35], [4.596, 0.791, 9.125], [4.376, 0.916, 10.689], [0.59, 2.769, 8.096], [10.373, 3.712, 5.799], [2.162, 9.505, 11.428], [10.183, 8.895, 5.45], [7.668, 5.916, 15.973], [4.142, 2.897, 12.432], [5.011, 5.339, 12.689], [9.902, 4.766, 21.727], [7.995, 3.25, 14.616], [8.261, 5.28, 17.892], [1.131, 6.001, 19.882], [1.153, 0.631, 22.02], [6.402, 8.539, 23.117], [2.898, 3.292, 23.12], [6.402, 10.013, 21.728], [4.803, 5.533, 16.194], [9.978, 2.114, 19.345], [6.402, 2.041, 21.535], [1.091, 0.895, 19.908], [4.42, 8.564, 19.348], [4.65, 1.996, 23.492], [1.152, 2.001, 23.493], [4.757, 0.791, 19.856], [6.318, 1.999, 19.185], [9.902, 3.294, 23.12], [2.903, 10.016, 21.734], [10.08, 7.669, 19.41], [6.399, 3.291, 23.119], [2.921, 5.888, 18.016], [1.152, 7.249, 23.493], [9.905, 8.544, 23.122], [4.896, 9.847, 17.82], [2.902, 2.043, 21.534], [6.785, 9.198, 18.547], [4.652, 0.629, 22.019], [4.65, 5.877, 22.013], [8.349, 10.056, 16.982], [6.405, 7.289, 21.53], [4.734, 6.033, 19.894], [8.148, 1.996, 23.491], [2.958, 6.523, 15.835], [7.166, 8.763, 15.996], [2.88, 1.72, 19.245], [8.153, 7.246, 23.486], [1.151, 5.882, 22.017], [6.307, 7.615, 19.534], [1.148, 4.443, 23.546], [8.134, 1.291, 19.82], [0.432, 2.47, 14.772], [4.328, 3.129, 18.798], [4.65, 4.437, 23.541], [0.886, 4.874, 17.908], [9.991, 6.447, 17.847], [9.908, 2.045, 21.536], [2.903, 8.541, 23.12], [9.533, 4.014, 19.092], [6.751, 3.88, 18.378], [9.514, 1.428, 17.414], [6.328, 0.895, 17.528], [8.15, 4.438, 23.542], [6.379, 6.451, 17.936], [9.904, 10.016, 21.733], [9.35, 9.229, 18.496], [8.155, 6.5, 19.78], [6.401, 4.763, 21.728], [2.835, 7.278, 19.489], [4.565, 8.2, 16.605], [4.653, 7.244, 23.486], [2.901, 7.293, 21.533], [9.913, 7.295, 21.534], [1.428, 3.022, 18.518], [8.151, 5.878, 22.015], [1.394, 8.526, 19.209], [2.899, 4.765, 21.731], [8.152, 0.627, 22.02], [4.654, 9.686, 23.544], [8.15, 9.688, 23.545], [1.154, 9.691, 23.55], [4.887, 4.929, 18.129], [1.106, 9.932, 17.493], [6.242, 7.136, 15.887], [10.309, 7.519, 13.963], [3.182, 6.395, 13.891], [1.477, 0.985, 9.392], [9.454, 2.566, 15.75], [1.616, 8.01, 15.961], [9.646, 4.193, 16.686], [0.443, 1.176, 12.918], [1.507, 4.337, 13.883], [1.644, 5.067, 16.056], [7.267, 5.2, 13.439], [5.935, 9.671, 12.987], [3.894, 8.575, 13.221], [3.176, 0.409, 17.795], [6.36, 1.244, 13.31]]}, "structure_after_r2SCAN": {"cell_angstrom": [10.5, 10.5, 29.0], "elements": "Si Si Si O O Si O Si O O O O O Si O Si O Si O O O Si O O Si O O O O O Si Si Si O Si Si O Si O O O O Si O Si O O O O O Si Si O O O Si Si O O O Si O O Si O O O O O O O O O O Hf O Hf Hf Hf O O Hf O O O O O O Hf Hf O Hf Hf O O Hf Hf O O Hf Hf Hf O O O Hf O Hf O Hf Hf O O O O O Hf O O Hf O O O O O O O O O O Hf O O O O O Hf O O Hf O O O Hf Na Ta O O Na Ta O O Na Na O Na Na O O O", "tags": "0111111110000101010111011111001000110011111001111100000000010000100101112111222211211221122121221212212121112212111211221111212112112221212222211111111111111111", "positions_angstrom": [[6.223, 4.49, 6.819], [6.339, 4.583, 9.876], [8.334, 2.499, 10.995], [2.044, 2.071, 11.153], [8.373, 7.068, 12.464], [1.47, 5.678, 10.993], [0.957, 4.903, 9.672], [0.708, 8.823, 14.891], [1.476, 9.741, 13.746], [4.187, 0.811, 6.168], [7.568, 8.087, 6.27], [6.368, 3.982, 8.347], [7.666, 4.291, 6.071], [4.641, 7.177, 12.899], [9.73, 7.758, 7.751], [3.467, 1.781, 11.761], [4.166, 2.169, 8.362], [7.83, 2.054, 13.881], [9.373, 4.705, 8.005], [8.828, 2.214, 12.508], [3.352, 0.787, 13.041], [2.834, 9.78, 12.851], [4.89, 8.663, 6.623], [8.721, 1.264, 15.052], [9.905, 7.259, 12.549], [6.942, 6.059, 10.198], [5.956, 7.509, 13.902], [6.728, 9.141, 10.778], [3.679, 10.112, 8.462], [10.27, 10.38, 7.479], [7.265, 10.274, 9.718], [9.988, 9.17, 8.493], [6.169, 7.696, 7.079], [6.127, 0.39, 8.644], [6.293, 7.577, 10.321], [4.227, 4.53, 11.778], [9.416, 6.224, 5.722], [9.2, 7.764, 6.216], [9.59, 3.081, 10.138], [2.645, 4.91, 11.75], [10.199, 9.717, 15.755], [0.3, 5.898, 12.091], [1.339, 8.522, 10.623], [8.571, 9.499, 9.17], [10.389, 3.931, 9.018], [4.973, 7.441, 11.242], [7.854, 1.075, 10.438], [7.145, 3.58, 10.866], [2.048, 7.093, 10.463], [10.47, 8.396, 11.46], [9.216, 4.729, 6.375], [3.746, 9.859, 6.842], [6.428, 7.874, 8.702], [5.076, 3.48, 6.213], [2.205, 9.547, 6.301], [0.645, 10.102, 6.146], [0.906, 2.618, 6.476], [0.977, 9.071, 9.113], [0.717, 1.18, 5.674], [4.767, 4.569, 10.246], [3.995, 2.358, 6.742], [5.842, 6.102, 6.781], [2.51, 2.918, 6.35], [4.596, 0.791, 9.125], [4.467, 0.97, 10.691], [0.59, 2.769, 8.096], [10.373, 3.712, 5.799], [2.307, 9.607, 11.29], [10.183, 8.895, 5.45], [7.999, 6.374, 15.777], [4.297, 3.039, 12.336], [5.098, 5.498, 12.708], [10.312, 5.351, 21.555], [8.158, 3.547, 14.562], [8.634, 5.778, 17.702], [1.534, 6.542, 19.722], [1.563, 1.216, 21.848], [6.812, 9.124, 22.945], [3.308, 3.877, 22.947], [6.812, 10.598, 21.556], [5.151, 5.975, 16.057], [10.384, 2.61, 19.182], [6.812, 2.625, 21.362], [1.498, 1.407, 19.744], [4.826, 9.101, 19.124], [5.06, 2.581, 23.32], [1.562, 2.586, 23.32], [5.152, 1.329, 19.703], [6.704, 2.508, 19.013], [10.312, 3.879, 22.947], [3.313, 10.601, 21.561], [10.472, 8.185, 19.23], [6.809, 3.876, 22.947], [3.318, 6.381, 17.899], [1.562, 7.834, 23.321], [10.315, 9.128, 22.949], [5.27, 10.328, 17.551], [3.312, 2.628, 21.362], [7.162, 9.689, 18.307], [5.062, 1.214, 21.847], [5.06, 6.462, 21.84], [8.639, 10.486, 16.855], [6.815, 7.874, 21.358], [5.152, 6.585, 19.729], [8.558, 2.581, 23.318], [3.281, 6.936, 15.737], [7.407, 9.246, 15.774], [3.287, 2.211, 19.065], [8.563, 7.831, 23.314], [1.561, 6.467, 21.844], [6.706, 8.129, 19.347], [1.558, 5.028, 23.374], [8.527, 1.817, 19.663], [0.658, 2.889, 14.602], [4.725, 3.637, 18.647], [5.06, 5.022, 23.368], [1.251, 5.364, 17.844], [10.356, 6.942, 17.677], [10.318, 2.63, 21.364], [3.313, 9.126, 22.947], [9.954, 4.526, 18.916], [7.143, 4.392, 18.218], [9.904, 1.872, 17.277], [6.714, 1.403, 17.36], [8.56, 5.023, 23.37], [6.756, 6.967, 17.742], [10.314, 10.6, 21.56], [9.702, 9.74, 18.398], [8.537, 7.025, 19.61], [6.811, 5.348, 21.555], [3.237, 7.836, 19.31], [4.869, 8.637, 16.419], [5.063, 7.829, 23.314], [3.311, 7.878, 21.36], [10.322, 7.88, 21.361], [1.823, 3.512, 18.38], [8.561, 6.463, 21.843], [1.785, 9.042, 18.986], [3.309, 5.35, 21.558], [8.562, 1.212, 21.847], [5.064, 10.271, 23.372], [8.56, 10.272, 23.373], [1.564, 10.276, 23.377], [5.271, 5.43, 17.996], [1.45, 10.46, 17.268], [6.559, 7.569, 15.691], [10.53, 7.619, 14.033], [3.295, 6.705, 13.785], [1.473, 0.986, 9.392], [9.723, 2.996, 15.635], [1.913, 8.387, 15.888], [9.943, 4.645, 16.504], [0.622, 1.47, 12.876], [1.58, 4.871, 13.905], [1.985, 5.489, 16.003], [7.332, 5.393, 13.454], [6.189, 9.867, 13.03], [4.09, 8.838, 13.074], [3.578, 0.905, 17.606], [6.455, 1.454, 13.543]]}, "run_times": ["melt and quench of 2 cells with the learned potential PET-MAD, 64 runs (160 atoms): 1,994 to 6,026 s each on 4 vCPUs (AMD EPYC, Intel Xeon).", "r²SCAN relaxation, 127 runs (160 atoms): 106 to 1,113 s each on 16 vCPUs (AMD EPYC, Intel Xeon).", "HSE06 single point, 4 runs (160 atoms): 590 to 739 s each on 16 vCPUs (AMD EPYC, Intel Xeon)."]}